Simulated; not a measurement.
{"formula": "C16H26Co2O4P2", "space_group": "P-1", "property": "spin–orbit splittings at the band edges", "method": {"name": "r²SCAN with spin–orbit coupling", "program": "dft", "known_error": "In our tests on 11 semiconductors with no atom heavier than tellurium, r²SCAN's split-off energies were typically 5% under the measured ones (in Carrier and Wei, arXiv:cond-mat/0403409), while its gaps are usually too narrow, and its spin splittings have had only one test against measurement (Sakano et al., arXiv:1205.3005)."}, "notes": ["The bands, and so the gap, were made self-consistent with spin–orbit coupling, with no atom moved.", "The crystal has an inversion, which with time reversal keeps every level twofold, so no band's spins are split.", "Coordinates of k are in the reciprocal axes of the conventional cell.", "The remaining notes are on the crystal's structure and ground state.", "In a crystal of molecules, the gap in r²SCAN+rVV10 was typically 35 to 45% narrower than by G₀W₀ in our tests."], "values": {"r²SCAN_gap_without_the_coupling_eV": 2.99, "r²SCAN_gap_with_the_coupling_eV": 2.99, "valence_top_at": "zone-boundary point k = (0.5, 0, 0.5)", "conduction_bottom_at": "zone-boundary point k = (0.5, 0, 0.5)", "valence_spin_splitting_meV": 0, "valence_spin_splitting_coefficient_α_eV_Å": 0, "conduction_spin_splitting_meV": 0, "conduction_spin_splitting_coefficient_α_eV_Å": 0}, "structure": {"cell": {"a": 6.708, "b": 8.486, "c": 8.972, "alpha": 87.51, "beta": 75.56, "gamma": 84.92}, "sites": [["Co", "2i", 0.2123, 0.1389, 0.1812], ["H", "2i", 0.0145, 0.4904, 0.3574], ["H", "2i", 0.1523, 0.8445, 0.1512], ["H", "2i", 0.1777, 0.5569, 0.1854], ["H", "2i", 0.1739, 0.9382, 0.9619], ["H", "2i", 0.189, 0.2536, 0.5552], ["H", "2i", 0.2316, 0.5948, 0.3647], ["H", "2i", 0.2974, 0.7198, 0.8031], ["H", "2i", 0.3774, 0.9003, 0.3084], ["H", "2i", 0.3763, 0.5209, 0.7487], ["H", "2i", 0.3987, 0.375, 0.5326], ["H", "2i", 0.4054, 0.5889, 0.9254], ["H", "2i", 0.4067, 0.9769, 0.7624], ["H", "2i", 0.4454, 0.1708, 0.4883], ["C", "2i", 0.0073, 0.8882, 0.6712], ["C", "2i", 0.1641, 0.2585, 0.0304], ["C", "2i", 0.1747, 0.5091, 0.3007], ["C", "2i", 0.223, 0.9325, 0.0683], ["C", "2i", 0.3419, 0.2765, 0.4848], ["C", "2i", 0.4132, 0.6219, 0.8054], ["C", "2i", 0.4246, 0.9735, 0.0696], ["C", "2i", 0.4527, 0.9816, 0.2202], ["P", "2i", 0.3295, 0.3206, 0.287], ["O", "2i", 0.1264, 0.3339, 0.9289], ["O", "2i", 0.1633, 0.8956, 0.5803]], "relaxed_in": "r²SCAN+rVV10", "starting_structure": "a measured one from the Crystallography Open Database"}, "ground_state": {"method": "r²SCAN+rVV10", "program": "dft", "energy_above_hull_meV_per_atom": 198, "magnetic_order": "none"}, "notes_on_the_results": {"notes": ["Without the coupling, neither edge is a threefold level that lies clear of the other bands, so no split-off energy is given.", "The remaining notes are on the crystal's structure and ground state.", "Its volume ends 5% smaller than in the measured structure from which it began. The calculation leaves out thermal and zero-point expansion."]}, "run_times": {"this_property": ["r²SCAN single point, 2 runs (50 atoms): 8 s (24 k-points) and 29 s (90 k-points) on 16 vCPUs (Intel Xeon).", "r²SCAN single point with band energies, 3 runs (50 atoms, 24 k-points): from 7 s (bands at 15 k-points) to 23 s (bands at 108 k-points) on 16 vCPUs, summing to 42 s.", "r²SCAN+SOC single point with band energies (50 atoms, 24 k-points, with a search for the band edges over many further k-points): 29 s on 16 vCPUs (Intel Xeon).", "Together these used 29 vCPU-minutes."]}}